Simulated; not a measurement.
{"formula": "CuCrP2S6", "space_group": "P2_1/c", "property": "lattice thermal conductivity", "of": {"temperature_K": 600}, "method": {"name": "the phonons' Boltzmann equation with three-phonon, four-phonon and isotope scattering but none by spins, and wave-like tunnelling between branches, on forces from r²SCAN+rVV10", "program": "The DFT code, phono3py 4.13 and FourPhonon 1.3, with our own scripts for the force constants", "known_error": "Our test against measurement left out runs that failed such a check."}, "notes": ["The forces are those of the antiferromagnetic state that was calculated, at 0 K. Heat that the spins carry is left out, and so is their scattering of phonons. That scattering would lower the lattice's part, above all where the spins are disordered. In our test at 300 K, MnF₂, MnO and MnTe, and NiO and Fe₂O₃ with a U, came out at 0.7 to 1.4 times their measured conductivities, but Cr₂O₃ at 3.4 times.", "Wavevectors q are in the reciprocal axes of the conventional cell.", "The remaining notes are on the crystal's structure and ground state.", "A measured crystal that otherwise matches it is reported with a distortion to a lower symmetry, which the calculated one lacks.", "Without a U, the gap in r²SCAN+rVV10 of a compound with moments on an open d shell can be several times too narrow.", "r²SCAN+rVV10 can choose the wrong magnetic order, or give one to a crystal that really has none."], "caution": "Some of these results are doubtful; see the notes after them.", "values": {"conductivity_W_per_m_K": null}, "structure": {"cell": {"a": 5.936, "b": 10.295, "c": 13.448, "beta": 106.64}, "sites": [["Cu", "4e", 0.1789, 0.2482, 0.1393], ["Cr", "4e", 0.2514, 0.5851, 0.7492], ["P", "4e", 0.2057, 0.5858, 0.1677], ["P", "4e", 0.3115, 0.5786, 0.3359], ["S", "4e", 0.0034, 0.5604, 0.3777], ["S", "4e", 0.0225, 0.5711, 0.8745], ["S", "4e", 0.0228, 0.7477, 0.6298], ["S", "4e", 0.4667, 0.7418, 0.8802], ["S", "4e", 0.4856, 0.5807, 0.6267], ["S", "4e", 0.4903, 0.0719, 0.3695]], "relaxed_in": "r²SCAN+rVV10", "starting_structure": "a measured one from the Crystallography Open Database"}, "ground_state": {"method": "r²SCAN+rVV10", "program": "dft", "energy_above_hull_meV_per_atom": 0, "magnetic_order": "antiferromagnetic", "kind_of_order_is_decided_in_this_method": false}, "notes_on_the_results": {"notes": ["The conductivity isn't settled, since the mesh of phonons is too coarse for it.", "The solution itself came to 2.20 W/(m K), as a mean over directions. That and the figures below may be far off, and count as no values. The force constants were fitted to the forces in 70 randomly displaced supercells, with Born charges found by perturbation theory with PBEsol+U, on the crystal as relaxed in that, with a U of 2.8 eV on Cr.", "By direction, the solution came to 2.97 W/(m K) along a, 3.14 along b and 0.70 along c, and its principal values are 0.49, 2.97 and 3.14. The lowest lies along the normal to a and b. Across weak bonds the value is the least sure: in three layered crystals, other random supercells moved it by 11 to 24%, and the ratio of the best direction to the worst by up to 37%.", "The heat capacity is 2.01 MJ/(m³ K). In displacements as large as classical thermal motion's, the cubic forces are 23% of the harmonic ones. The strongest bonds set that figure, which says little of a loosely held atom. Over all the modes, most of which carry little heat, the phonons' widths are on average 3.5% of their frequencies, and would be 1.8% without four-phonon scattering. Four-phonon collisions make 25% of the scattering of those that carry the heat.", "Half of the heat is carried by phonons below 55 cm⁻¹, and nine tenths below 109, in a spectrum that reaches 616 and whose widest gap runs from 438 to 511. Half is carried by free paths of over 28 nm, in modes that hold 0.53% of the heat capacity. Half is carried by phonons that are faster than 2.9 km/s, and half by those that live longer than 7.7 ps. These medians follow whichever modes still carry the heat, so more scattering can raise them. Those figures are of the mean over directions. In the worst one, half of the heat is carried by modes that hold 0.08% of the heat capacity, and the carriers' velocities have a median component that way of 1.5 km/s, and their lifetimes a median of 13 ps. In the best, those are 0.25%, 2.8 km/s and 9.3 ps.", "By frequency, 28% of the heat is carried below 40 cm⁻¹, and from there, in steps of 20 cm⁻¹, the shares are 27, 24, 8, 4, 2 and 2%, with 4% above 160. By branch, counted from the lowest at each wavevector, the first 6 carry 11, 17, 3, 6, 13 and 4%, and the other 114 together 47%.", "These are the 8 modes with the largest shares of the heat on this mesh of 105 wavevectors, each with its number of equivalent wavevectors, its frequency, speed and lifetime, and their joint share: branch 5 at q = (0, 1/5, 1/3), ×4, 44 cm⁻¹, 5.1 km/s, 14 ps, 6.0%; branch 2 at q = (0, 1/5, 0), ×2, 24 cm⁻¹, 3.7 km/s, 55 ps, 5.5%; branch 8 at q = (1/7, 1/5, 0), ×4, 63 cm⁻¹, 5.1 km/s, 11 ps, 4.7%; branch 4 at q = (0, 1/5, 0), ×2, 41 cm⁻¹, 5.9 km/s, 17 ps, 4.3%; branch 8 at q = (1/7, 1/5, −1/3), ×4, 65 cm⁻¹, 4.8 km/s, 8.6 ps, 3.3%; branch 2 at q = (1/7, 0, 0), ×2, 30 cm⁻¹, 3.6 km/s, 25 ps, 3.1%; branch 2 at q = (1/7, 0, −1/3), ×2, 32 cm⁻¹, 3.4 km/s, 23 ps, 2.8%; branch 7 at q = (1/7, 0, 0), ×2, 52 cm⁻¹, 6.0 km/s, 5.5 ps, 1.9%. The modes nearest Γ also stand for the longer waves that the mesh misses, so their shares, and those of the lowest frequencies, depend on the mesh. The four-phonon rates are sampled at random, so the lifetime and share of a mode that is scattered mostly that way can be far off.", "It would be 47% higher without four-phonon scattering, the same with one isotope of each element, and 1% lower by relaxation times, which treat every collision as resisting the flow. Tunnelling between modes gives 10% of it, or 0.23 W/(m K), which is left out of the shares of the heat above. Our own correction for the longest sound waves, which phono3py's mesh samples poorly, gives 16% of the conductivity. In grains of 100 nm, whose walls scatter every phonon, it is 1.64 W/(m K), or 75% as much. That includes 0.23 W/(m K) of tunnelling, which was calculated again with the walls' scattering added to the modes' widths. Of the heat in those grains, tunnelling aside, half is carried below 62 cm⁻¹ and nine tenths below 129, and the lowest three branches carry 23%. With tunnelling, the conductivity within such a grain is 2.31 W/(m K) along a, 2.24 along b and 0.54 along c. Tunnelling isn't calculated again for the mean values without four-phonon scattering and with one isotope of each element, but is held at 0.23 W/(m K).", "By the fitted force constants, the lowest optical mode at Γ is 29 cm⁻¹, moving the atoms mostly along a, with 50% of its kinetic energy on S, 19% on Cu, 16% on P and 14% on Cr; and the lowest mode of the waves that double the cell, at q = (0, 0, 1/2), is 19 cm⁻¹, with 51% of its kinetic energy on S, 18% on Cu, 16% on P and 14% on Cr. Under 40 cm⁻¹ the fit can be off by tens of cm⁻¹, and can hide a weak instability. A mode can be low because its atoms are heavy, so these shares needn't show which atom is held most loosely.", "A separate calculation of its harmonic spectrum, by frozen waves, found no imaginary mode at its own wavevectors.", "The remaining notes are on the crystal's structure and ground state.", "The crystal's relaxation began in space group Pc with 40 atoms in the primitive cell, and ended within 0.03 Å of the higher symmetry of space group P2_1/c.", "The magnetic order is undecided, since the lowest states are too close to rank with confidence.", "The gap depends on the order: in r²SCAN+rVV10 and on the same k-points, another state, with a net moment of 3.0 μB per formula unit, has a gap that is 0.08 eV narrower."]}, "run_times": {"this_property": ["Drawing of randomly displaced supercells: 4 s on 4 vCPUs (Intel Xeon).", "r²SCAN+rVV10 single point, 74 runs (spin-polarised): from 21 s (120 atoms, 3 k-points) to 5.8 min (200 atoms, 2×2×2 k-mesh) on 16 vCPUs, summing to 2.2 h.", "PBEsol+U single point (40 atoms, 16 k-points, spin-polarised): 14 s on 16 vCPUs (AMD EPYC).", "PBEsol+U relaxation (40 atoms, 16 k-points, spin-polarised, 9 steps): 7 s on one H100 GPU.", "PBEsol+U relaxation (40 atoms, 48 k-points, spin-polarised, 2 steps): 71 s on 16 vCPUs (AMD EPYC).", "PBEsol+U single point with band energies, 2 runs (40 atoms, 48 k-points, spin-polarised): 6 s (bands at 32 k-points) and 6 s (bands at 62 k-points) on one H100 GPU.", "PBEsol+U single point with band energies (40 atoms, 48 k-points, bands at 20 k-points, spin-polarised): 2.4 min on 4 vCPUs (Intel Xeon 6975P-C).", "PBEsol+U DFPT permittivity and Born charges with their ground state (40 atoms, 36 k-points, further k-points of its own for the field's response, spin-polarised): 11 min on 16 vCPUs (Intel Xeon).", "phono3py and FourPhonon, phonon Boltzmann transport with three-phonon scattering and randomly sampled four-phonon processes, after a fit of force constants to given forces (40 atoms, 105 three-phonon q-points): 14 min on 16 vCPUs (AMD EPYC).", "Together these used 42 vCPU-hours and 19 s of an H100."]}}